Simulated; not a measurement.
{"formula": "RhNbO4", "space_group": "P2/c", "property": "spin–orbit splittings at the band edges", "method": {"name": "r²SCAN with spin–orbit coupling", "program": "our DFT code", "known_error": "In our tests on 11 semiconductors with no atom heavier than tellurium, r²SCAN's split-off energies were typically 5% under the measured ones (in Carrier and Wei, arXiv:cond-mat/0403409), while its gaps are usually too narrow, and its spin splittings have had only one test against measurement (Sakano et al., arXiv:1205.3005)."}, "notes": ["The bands, and so the gap, were made self-consistent with spin–orbit coupling, with no atom moved.", "The crystal has an inversion, which with time reversal keeps every level twofold, so no band's spins are split.", "Coordinates of k are in the reciprocal axes of the conventional cell."], "caution": "The crystal's structure or ground state is in some doubt; see the notes after the results.", "structure": {"cell": {"a": 4.539, "b": 5.695, "c": 5.111, "beta": 90.96}, "sites": [["Rh", "2e", 0, 0.1445, 0.25], ["Nb", "2f", 0.5, 0.6684, 0.25], ["O", "4g", 0.2337, 0.1171, 0.9175], ["O", "4g", 0.2729, 0.3894, 0.4232]], "relaxed_in": "r²SCAN", "starting_structure": "a calculated one from the Alexandria database"}, "values": {"r²SCAN_gap_without_the_coupling_eV": 0.76, "r²SCAN_gap_with_the_coupling_eV": 0.75, "valence_top_at": "zone-boundary point k = (0.5, 0.5, 0)", "conduction_bottom_at": "Γ", "valence_spin_splitting_meV": 0, "valence_spin_splitting_coefficient_α_eV_Å": 0, "conduction_spin_splitting_meV": 0, "conduction_spin_splitting_coefficient_α_eV_Å": 0}, "ground_state": {"method": "r²SCAN", "program": "our DFT code", "energy_above_hull_meV_per_atom": 32, "magnetic_order": "none"}, "repeats": [{"of": "a study of the band edges with spin–orbit coupling", "report": ["VASP calculated the crystal again in r²SCAN with spin–orbit coupling, self-consistently and with no atom moved. VASP's levels were taken at the k-points of our DFT code's edges. The bands without the coupling are our DFT code's.", "Band gap with the coupling: 0.74 eV, indirect, from the zone-boundary point k = (0.5, 0.5, 0) to Γ. Here k is in the reciprocal axes of the conventional cell.", "Without the coupling, neither edge is a threefold level that lies clear of the other bands, so no split-off energy is given.", "The crystal has an inversion, which with time reversal keeps every level twofold, so no band's spins are split."]}], "notes_on_the_results": {"notes": ["Without the coupling, neither edge is a threefold level that lies clear of the other bands, so no split-off energy is given.", "The remaining notes are on the crystal's structure and ground state.", "The crystal lies 32 meV per atom above another structure of this formula, one from our own calculations in space group P-42_1m.", "In our tests on compounds of Rh, Ir, Pd, Pt or Au with oxygen or a halogen, so narrow a gap in r²SCAN was typically 45 to 65% narrower than HSE06's, which may itself be too wide."]}, "run_times": {"this_property": ["Our DFT code, r²SCAN+SOC single point with band energies (12 atoms, 108 k-points, with a search for the band edges over many further k-points): 17 s on 16 vCPUs (Intel Xeon)."]}}